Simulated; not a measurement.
{"formula": "ScRuSn", "space_group": "P4/nmm", "property": "electric field gradients and quadrupole couplings", "method": {"name": "r²SCAN", "program": "dft", "known_error": "In our tests on 74 crystals, 83 quadrupole couplings of various elements lay typically 10% from the measured ones, and within 25% four times in five, though small ones can be far off."}, "notes": ["The gradients are for atoms at rest. Vzz is the tensor's principal value of largest size. A coupling is the size of eQVzz/h, for the isotope's tabulated quadrupole moment Q (Stone, IAEA, INDC(NDS)-0833, 2021).", "Spin–orbit coupling is left out, which can move the gradients at and beside Sn. In our tests it moved some heavy elements' by next to nothing, and Bi's in Bi₂Se₃ by over half."], "caution": "Some of these results are doubtful; see the notes after them.", "values": {"sites": {"Sc": {"Vzz_1e21_V_per_m2": -0.52, "asymmetry": 0.0, "Vzz_axis": "along c", "isotope": "45Sc", "quadrupole_coupling_size_MHz": 2.76, "highest_NQR_line_MHz": 0.591}, "Ru": {"Vzz_1e21_V_per_m2": 3.78, "asymmetry": 0.0, "isotope": "101Ru", "quadrupole_coupling_size_MHz": 42.0, "highest_NQR_line_MHz": 12.6}, "Sn": {"Vzz_1e21_V_per_m2": -4.52, "asymmetry": 0.0}}}, "structure": {"origin_choice": 2, "cell": {"a": 4.389, "c": 6.39}, "sites": [["Sc", "2c", 0.25, 0.25, 0.2645], ["Ru", "2a", 0.75, 0.25, 0], ["Sn", "2c", 0.25, 0.25, 0.7516]], "relaxed_in": "r²SCAN", "starting_structure": "a calculated one from the Open Quantum Materials Database"}, "ground_state": {"method": "r²SCAN", "program": "dft", "energy_above_hull_meV_per_atom": 59, "magnetic_order": "none"}, "notes_on_the_results": {"notes": ["At Ru and Sn, a coarser mesh of k-points may change the gradient by up to a quarter, or by 0.04 × 10²¹ V/m² where it is small.", "The remaining notes are on the crystal's structure and ground state.", "The crystal lies 59 meV per atom above another structure of this formula, one from OQMD in space group I4/mmm."]}, "run_times": {"this_property": ["r²SCAN single point with electric field gradients (6 atoms, 3,042 k-points): 15 s on 16 vCPUs (Intel Xeon).", "r²SCAN single point with electric field gradients (6 atoms, 1,400 k-points): 20 s on 4 vCPUs (Intel Xeon).", "Together these used 5.3 vCPU-minutes."]}}